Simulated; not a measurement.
{"material": "amorphous SiO₂/largely crystalline HfO₂ with an oxide layer of 75% Ti and 25% Ce", "family": "dipole layers between amorphous silica and largely crystalline hafnia", "design": {"dopant": "Ti", "codopant": "Ce", "share": 25}, "added_cations_1e14_per_cm2": {"Ce": 1.81, "Ti": 5.44}, "method": "Learned potentials made this structure. NEP89 quenched the two films, and PET-MAD relaxed them, and then, with every mass set to 25 u, melted the middle of the stack at 5000 K, held it at 3200 K for 4.5 ps, cooled it to 1400 K in 9 ps and then to 100 K, and relaxed it. r²SCAN at 500 eV (PAW, Γ point, dipole correction) then relaxed it for up to 12 steps, towards 0.12 eV/Å. Atoms tagged 0 stayed where the potentials put them, and those tagged 2 moved as one body. The undoped stacks' and crystalline oxides' values were calculated beforehand in the DFT code, with the same PAW files. A threshold shift is the vacuum step of a blank, which is the same stack with a layer of HfO₂, less this stack's.", "check_against_measurements": "This method missed its check: for six elements, differences between mean shifts were 0.32 V off, where 0.25 was allowed and predicting no change gives 0.44. That supports a large change's direction, and not its size. The other quantities are unchecked. No measured shift was compared for Ce. Measured with Ti alone, in other stacks: about +0.25 V for 1 nm of its oxide (Maeng et al., Applied Physics Letters 96, 082905, 2010).", "limits": "There is no silicon channel, gate metal or fixed charge, and the layer was put at the interface by hand. The potentials have no explicit long-range electrostatics. PET-MAD's energies favour large dipoles more than r²SCAN's do, so it probably exaggerates differences between layers. The slab's free faces can set its gap. The melt's height is fixed by an assumed volume for each oxide, which the added thickness mostly repeats.", "note": "This is one small glass. Its step scatters from glass to glass by 0.6 to 1.2 V, depending on the layer, so only the mean of many is a prediction. A state's shares are as the DFT code divides it among the atoms, and another division would give other shares.", "zero_of_the_shifts": "The blank only adds HfO₂ to HfO₂, which should shift nothing, yet its vacuum step lies 0.26 ± 0.05 V from that of the stack with no layer, for an unknown cause. So the zero of these shifts is unsure by about that much, and those from the blank were mostly more negative than the measured ones.", "threshold_shift_of_all_cells_V": {"mean": -0.278, "standard_error": 0.061, "cells": 122, "mean_from_the_stack_with_no_layer": -0.015}, "r2SCAN": {"vacuum_step_hafnia_less_silica_eV": -2.318, "slab_gap_eV": 1.224, "highest_filled_state_shares": {"O": 0.96, "Si": 0.03, "Hf": 0.0, "Ti": 0.01, "Ce": 0.0}, "lowest_empty_state_shares": {"O": 0.03, "Si": 0.0, "Hf": 0.0, "Ti": 0.0, "Ce": 0.96}, "threshold_shift_V": -0.068, "largest_force_left_eV_per_angstrom": 0.166, "dopants": {"Ce": {"effective_coordination_number": 5.2, "oxygen_bond_angstrom": 2.228, "share_of_its_oxygens_on_Si": 0.25, "share_of_its_oxygens_on_Hf": 0.5}, "Ti": {"effective_coordination_number": 4.37, "oxygen_bond_angstrom": 1.872, "share_of_its_oxygens_on_Si": 0.5, "share_of_its_oxygens_on_Hf": 0.38}}, "Si_O_Si_bridges": 40, "oxygens_on_one_Si": 16, "O_O_bonds": 0}, "structure_from_the_learned_potentials": {"cell_angstrom": [10.5, 10.5, 29.0], "elements": "O Si Si Si O O O Si O O O Si Si O Si O Si Si Si O Si O O Si O O O Si Si O O O O O Si O O Si O O Si O O O O Si O O Si O O O O Si O Si O O O Si Si O O Si O O O O O O O O Hf O O Hf O O O O Hf O O Hf Hf O Hf O O O Hf O Hf O O O O O Hf O Hf O O O Hf O O Hf O O Hf Hf O O Hf O O O O Hf Hf O O O O Hf O Hf O O Hf O O O Hf O O O Hf O Hf O O Hf O O Ti Ce O Ti Ti O Ti O O O O Ti O O O Ce O O O Ti O O", "tags": "111000111110010001101110010110011100010110000011001010110000011100100001212122111212211222111112212121112212111121222211221111222212112222221121111111111111111111111111", "positions_angstrom": [[3.075, 4.834, 12.176], [4.1, 3.852, 11.398], [6.308, 7.486, 9.114], [1.159, 3.825, 5.932], [6.919, 7.622, 5.948], [6.469, 1.469, 6.17], [10.064, 4.138, 9.846], [8.756, 3.642, 10.685], [9.98, 0.836, 10.172], [9.206, 0.204, 12.663], [4.13, 10.25, 11.333], [8.874, 3.632, 6.258], [10.361, 4.846, 8.433], [6.897, 9.623, 13.3], [3.841, 4.795, 5.736], [1.033, 4.197, 7.519], [7.846, 0.888, 6.847], [7.044, 1.346, 9.725], [4.704, 10.099, 9.832], [4.77, 3.497, 5.337], [6.707, 5.556, 11.597], [7.238, 0.666, 11.173], [1.726, 8.417, 13.858], [8.081, 8.376, 6.832], [1.217, 0.791, 8.169], [8.161, 4.881, 11.509], [1.856, 8.238, 7.35], [8.609, 10.337, 16.911], [0.638, 10.44, 9.434], [8.982, 2.022, 6.551], [10.392, 9.069, 8.802], [5.592, 4.386, 11.817], [5.551, 8.712, 9.835], [2.627, 3.637, 14.576], [2.26, 1.358, 7.067], [3.602, 4.779, 7.335], [3.718, 9.927, 8.56], [7.585, 0.472, 12.739], [2.317, 4.683, 5.144], [7.59, 2.885, 9.826], [2.425, 4.972, 13.644], [7.567, 8.204, 8.391], [1.594, 2.268, 5.918], [10.159, 4.002, 5.306], [4.715, 6.122, 5.415], [6.066, 3.047, 6.22], [3.748, 8.614, 15.572], [5.474, 1.006, 9.472], [0.318, 7.854, 7.826], [0.245, 6.421, 8.599], [9.931, 7.066, 14.932], [8.157, 9.908, 6.291], [3.673, 2.332, 11.741], [4.162, 3.597, 8.278], [9.249, 2.657, 11.84], [3.189, 7.813, 14.272], [7.372, 3.883, 5.696], [3.384, 2.216, 7.879], [7.768, 0.681, 8.432], [3.17, 9.232, 7.183], [5.41, 7.195, 6.424], [3.997, 4.043, 9.797], [6.554, 6.368, 10.224], [10.035, 1.257, 11.738], [5.585, 6.609, 7.94], [2.811, 0.039, 6.29], [0.953, 1.608, 12.451], [9.612, 7.793, 6.705], [8.996, 4.578, 7.58], [4.389, 8.449, 6.492], [5.712, 3.369, 7.792], [7.445, 9.956, 18.002], [4.218, 10.497, 23.427], [1.835, 6.986, 18.335], [5.69, 10.498, 22.042], [3.374, 0.027, 19.749], [2.925, 8.755, 23.8], [8.21, 6.997, 21.848], [7.201, 6.947, 18.061], [7.062, 8.714, 20.196], [0.679, 1.822, 18.42], [8.213, 3.498, 21.849], [0.163, 0.22, 14.782], [4.218, 3.498, 23.43], [6.802, 5.251, 22.334], [4.402, 8.745, 20.097], [0.607, 5.251, 18.433], [5.685, 6.999, 22.04], [0.119, 1.748, 23.85], [0.118, 8.749, 23.853], [5.816, 5.247, 18.388], [9.66, 1.69, 19.823], [8.386, 3.454, 19.6], [7.203, 1.71, 20.185], [0.862, 5.095, 16.376], [2.964, 10.499, 21.842], [5.366, 8.747, 23.855], [1.864, 8.741, 20.176], [9.47, 3.498, 23.431], [1.784, 1.81, 20.17], [1.551, 5.252, 22.328], [1.926, 0.02, 18.304], [2.127, 3.482, 18.168], [4.398, 5.095, 19.842], [1.555, 1.75, 22.327], [0.434, 7.001, 22.037], [8.889, 9.088, 15.95], [6.805, 1.748, 22.335], [4.337, 1.771, 19.751], [1.834, 5.216, 20.172], [5.766, 8.68, 18.586], [8.498, 6.981, 19.724], [5.69, 3.499, 22.043], [7.056, 5.286, 20.154], [1.554, 8.75, 22.326], [0.439, 10.5, 22.037], [0.116, 5.25, 23.853], [5.363, 5.249, 23.856], [4.392, 8.041, 13.205], [3.285, 3.399, 19.843], [9.468, 6.999, 23.43], [8.216, 10.492, 21.85], [4.69, 7.031, 18.249], [1.138, 8.859, 16.455], [8.258, 1.255, 16.297], [8.424, 0.09, 19.809], [2.962, 3.5, 21.846], [9.472, 10.496, 23.429], [8.176, 5.251, 23.804], [8.179, 1.75, 23.805], [0.687, 8.699, 18.492], [2.922, 5.254, 23.799], [1.562, 1.86, 16.329], [7.208, 3.801, 17.978], [6.803, 8.749, 22.333], [2.958, 7.008, 21.844], [0.437, 3.501, 22.038], [2.926, 1.751, 23.799], [4.215, 7.0, 23.428], [5.366, 1.748, 23.856], [3.25, 6.95, 19.752], [3.07, 6.208, 14.48], [8.176, 8.748, 23.806], [8.334, 7.068, 16.232], [0.838, 5.205, 13.462], [6.78, 6.596, 12.821], [3.156, 3.347, 16.385], [3.156, 0.028, 16.197], [1.71, 10.338, 10.643], [6.135, 8.032, 13.697], [2.776, 0.755, 12.049], [4.53, 10.12, 17.977], [10.329, 5.06, 14.97], [7.225, 1.771, 13.665], [2.696, 0.737, 13.96], [9.613, 8.759, 19.829], [4.451, 4.41, 17.114], [0.962, 1.738, 14.488], [10.016, 3.104, 14.746], [9.783, 7.003, 17.932], [9.993, 3.473, 18.159], [7.787, 2.977, 15.318], [8.422, 5.125, 15.568], [9.586, 5.275, 19.85], [4.2, 1.931, 16.243], [0.279, 8.796, 14.94], [9.894, 0.046, 17.928], [6.614, 7.608, 15.395]]}, "structure_after_r2SCAN": {"cell_angstrom": [10.5, 10.5, 29.0], "elements": "O Si Si Si O O O Si O O O Si Si O Si O Si Si Si O Si O O Si O O O Si Si O O O O O Si O O Si O O Si O O O O Si O O Si O O O O Si O Si O O O Si Si O O Si O O O O O O O O Hf O O Hf O O O O Hf O O Hf Hf O Hf O O O Hf O Hf O O O O O Hf O Hf O O O Hf O O Hf O O Hf Hf O O Hf O O O O Hf Hf O O O O Hf O Hf O O Hf O O O Hf O O O Hf O Hf O O Hf O O Ti Ce O Ti Ti O Ti O O O O Ti O O O Ce O O O Ti O O", "tags": "111000111110010001101110010110011100010110000011001010110000011100100001212122111212211222111112212121112212111121222211221111222212112222221121111111111111111111111111", "positions_angstrom": [[3.242, 4.7, 12.183], [4.232, 3.733, 11.363], [6.328, 7.454, 9.119], [1.159, 3.825, 5.932], [6.919, 7.622, 5.948], [6.469, 1.469, 6.17], [10.108, 4.055, 9.817], [8.814, 3.583, 10.687], [9.983, 0.777, 10.207], [9.171, 0.14, 12.719], [4.174, 10.121, 11.328], [8.874, 3.632, 6.258], [10.361, 4.846, 8.433], [6.868, 9.33, 13.27], [3.841, 4.795, 5.736], [1.033, 4.197, 7.519], [7.846, 0.888, 6.847], [7.058, 1.266, 9.754], [4.728, 10.054, 9.805], [4.77, 3.497, 5.337], [6.788, 5.498, 11.606], [7.26, 0.462, 11.149], [1.903, 8.006, 13.505], [8.081, 8.376, 6.832], [1.217, 0.791, 8.169], [8.262, 4.88, 11.434], [1.856, 8.238, 7.35], [8.818, 9.667, 16.645], [0.637, 10.425, 9.41], [8.982, 2.022, 6.551], [10.392, 9.069, 8.802], [5.732, 4.255, 11.762], [5.569, 8.689, 9.798], [3.163, 3.294, 14.535], [2.26, 1.358, 7.067], [3.602, 4.779, 7.335], [3.718, 9.927, 8.56], [7.526, 0.209, 12.721], [2.317, 4.683, 5.144], [7.617, 2.789, 9.915], [2.632, 4.557, 13.656], [7.567, 8.204, 8.391], [1.594, 2.268, 5.918], [10.159, 4.002, 5.306], [4.715, 6.122, 5.415], [6.066, 3.047, 6.22], [4.242, 8.238, 14.886], [5.478, 0.986, 9.516], [0.318, 7.854, 7.826], [0.245, 6.421, 8.599], [10.107, 6.384, 14.71], [8.157, 9.908, 6.291], [3.747, 2.222, 11.703], [4.162, 3.597, 8.278], [9.302, 2.628, 11.886], [3.364, 7.35, 13.789], [7.372, 3.883, 5.696], [3.384, 2.216, 7.879], [7.768, 0.681, 8.432], [3.17, 9.232, 7.183], [5.41, 7.195, 6.424], [4.027, 4.015, 9.798], [6.574, 6.391, 10.289], [9.991, 1.182, 11.769], [5.585, 6.609, 7.94], [2.811, 0.039, 6.29], [0.944, 1.389, 12.47], [9.612, 7.793, 6.705], [8.996, 4.578, 7.58], [4.389, 8.449, 6.492], [5.712, 3.369, 7.792], [7.683, 9.229, 17.75], [4.502, 9.765, 23.181], [2.055, 6.261, 18.113], [5.975, 9.766, 21.796], [3.617, -0.687, 19.47], [3.21, 8.023, 23.553], [8.495, 6.265, 21.602], [7.432, 6.204, 17.861], [7.311, 7.984, 19.924], [0.911, 1.119, 18.23], [8.498, 2.766, 21.603], [0.321, -0.521, 14.665], [4.502, 2.766, 23.184], [7.086, 4.519, 22.088], [4.672, 8.043, 19.808], [0.835, 4.538, 18.226], [5.97, 6.267, 21.794], [0.403, 1.015, 23.604], [0.403, 8.017, 23.606], [6.066, 4.555, 18.256], [9.929, 0.953, 19.648], [8.651, 2.726, 19.398], [7.462, 0.994, 19.93], [0.987, 4.397, 16.184], [3.249, 9.767, 21.595], [5.65, 8.015, 23.609], [2.132, 8.026, 19.913], [9.754, 2.766, 23.184], [2.07, 1.099, 19.934], [1.836, 4.52, 22.082], [2.126, -0.673, 18.046], [2.316, 2.82, 17.972], [4.669, 4.415, 19.708], [1.84, 1.018, 22.081], [0.718, 6.269, 21.791], [9.169, 8.408, 15.719], [7.09, 1.016, 22.089], [4.584, 1.053, 19.434], [2.099, 4.498, 19.942], [5.992, 7.961, 18.253], [8.757, 6.314, 19.482], [5.974, 2.767, 21.797], [7.332, 4.522, 19.929], [1.839, 8.018, 22.08], [0.723, 9.768, 21.79], [0.401, 4.517, 23.607], [5.648, 4.517, 23.61], [4.54, 7.324, 12.696], [3.562, 2.706, 19.588], [9.752, 6.267, 23.184], [8.5, 9.76, 21.603], [4.915, 6.283, 17.996], [1.478, 8.098, 16.194], [8.353, 0.523, 15.988], [8.67, -0.636, 19.559], [3.247, 2.768, 21.6], [9.757, 9.764, 23.183], [8.461, 4.519, 23.557], [8.463, 1.018, 23.558], [0.935, 7.983, 18.231], [3.207, 4.522, 23.553], [1.748, 1.263, 16.141], [7.45, 3.066, 17.741], [7.088, 8.017, 22.087], [3.243, 6.276, 21.598], [0.722, 2.769, 21.791], [3.211, 1.019, 23.552], [4.499, 6.268, 23.182], [5.651, 1.016, 23.61], [3.495, 6.25, 19.514], [3.061, 5.899, 14.462], [8.461, 8.016, 23.56], [8.455, 6.483, 16.013], [1.035, 4.398, 13.42], [6.941, 6.403, 12.946], [3.389, 2.662, 16.235], [3.297, -0.599, 15.907], [1.755, 10.293, 10.574], [6.063, 7.763, 13.77], [2.82, 0.635, 11.939], [4.678, 9.341, 17.643], [10.408, 4.373, 14.82], [7.077, 1.46, 13.672], [2.717, 0.36, 13.823], [9.887, 8.079, 19.596], [4.715, 3.578, 17.109], [0.927, 1.078, 14.405], [10.011, 2.45, 14.772], [9.99, 6.361, 17.69], [10.194, 2.748, 17.967], [7.788, 2.423, 15.413], [8.466, 4.553, 15.383], [9.834, 4.592, 19.618], [4.391, 1.202, 16.044], [0.508, 8.062, 14.726], [10.094, -0.596, 17.662], [6.711, 7.277, 15.479]]}, "run_times": ["melt and quench of 2 cells with the learned potential PET-MAD, 64 runs (168 atoms): 2,931 to 5,860 s each on 4 vCPUs (AMD EPYC).", "r²SCAN relaxation, 128 runs (168 atoms): 215 to 11,271 s each on 16 vCPUs (AMD EPYC, Intel Xeon).", "HSE06 single point, 4 runs (168 atoms): 455 to 694 s each on 16 vCPUs (AMD EPYC)."]}